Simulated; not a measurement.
{"formula": "Ag5IF4", "space_group": "C2/m", "property": "band gap", "method": {"name": "HSE06, without phonons or spin–orbit coupling, but for the values that name the coupling", "program": "dft", "known_error": "In our tests on 80 compounds of Cu or Ag, HSE06 missed the measured gap by 0.35 eV on average, and was usually too narrow."}, "notes": ["The change that spin–orbit coupling makes to the gap is from HSE06 made self-consistent with it.", "Coordinates of k are in the reciprocal axes of the conventional cell."], "structure": {"cell": {"a": 9.719, "b": 4.046, "c": 9.72, "beta": 119.98}, "sites": [["Ag", "2a", 0, 0, 0], ["Ag", "4i", 0.2094, 0, 0.8373], ["Ag", "4i", 0.3594, 0, 0.626], ["I", "2c", 0, 0, 0.5], ["F", "4i", 0.173, 0, 0.2561], ["F", "4i", 0.3985, 0, 0.1086]], "relaxed_in": "r²SCAN", "starting_structure": "a calculated one from the Alexandria database"}, "values": {"band_gap_eV": 1.18, "gap_type": "indirect, but nearly direct", "valence_top_at": "zone-boundary point k = (0, 0, 0.5)", "conduction_bottom_at": "Γ", "least_direct_gap_eV": 1.2, "least_direct_gap_at": "Γ", "band_gap_with_spin_orbit_eV": 1.11, "least_direct_gap_with_spin_orbit_eV": 1.13}, "ground_state": {"method": "r²SCAN", "program": "dft", "energy_above_hull_meV_per_atom": 10, "band_gap_eV": 0.45, "band_gap_with_spin_orbit_eV": 0.4, "magnetic_order": "none"}, "notes_on_the_results": {"notes": ["The coupling changes the ground state's gap by at most a third, and on average narrows its direct gaps by under a third of the least one, so the bands are taken not to be inverted by it."]}, "run_times": {"this_property": ["HSE06 single point with band energies, 2 runs (10 atoms, bands at 4 k-points): 22 s (64 k-points) and 27 s (120 k-points) on 16 vCPUs (AMD EPYC).", "HSE06+SOC single point with band energies (10 atoms, 64 k-points, bands at 1 k-point): 63 s on 32 vCPUs (AMD EPYC).", "Together these used 47 vCPU-minutes."]}}